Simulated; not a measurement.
{"material": "amorphous Co₇₀B₂₃C₇", "nominal_atomic_percent": {"B": 23.0, "C": 7.0, "Co": 70.0}, "how_its_cells_were_made": "The learned potential PET-OMat-S 1.0 cooled 4 melts of about 100 atoms (starting temperature 2300 to 2500 K) at 64 to 70 K/ps, with its pressure corrected to DFT's, to 45% of their starting temperature, and then to 300 K in a few ps. VASP, in r²SCAN at one k-point, with collinear spin from a ferromagnetic start, then relaxed each glass's atoms and volume at 0 K. So fast a quench leaves more disorder than a real glass has, and the composition may really crystallise or unmix.", "cell": "Number 3 of 4. One cell's values scatter about the glass's.", "atoms_in_the_cell": {"B": 23, "C": 7, "Co": 69}, "structure": {"method": "A learned potential's quench, relaxed in r²SCAN by VASP.", "cubic_cell_side_angstrom": 9.661, "positions_angstrom": {"B": [[3.22, 9.46, 7.73], [3.51, 8.84, 1.24], [1.54, 6.0, 2.29], [7.01, 0.29, 3.45], [1.44, 4.78, 3.69], [8.44, 5.58, 2.0], [0.61, 1.16, 6.5], [2.89, 4.3, 6.81], [8.83, 8.49, 8.17], [5.39, 6.55, 2.17], [8.09, 3.01, 8.42], [3.81, 2.95, 3.0], [5.29, 8.28, 5.66], [4.78, 8.25, 2.36], [5.27, 5.16, 4.84], [2.46, 0.87, 6.46], [6.08, 3.69, 1.21], [5.24, 2.42, 5.57], [8.17, 7.66, 6.6], [0.78, 7.76, 9.09], [7.69, 2.34, 3.65], [1.18, 8.16, 3.68], [9.41, 2.5, 2.5]], "C": [[9.3, 4.39, 6.14], [6.18, 5.41, 7.71], [3.1, 5.91, 9.57], [2.12, 6.93, 6.01], [3.19, 2.15, 9.11], [5.94, 8.65, 8.71], [8.75, 8.87, 1.59]], "Co": [[5.14, 9.51, 4.0], [8.86, 9.56, 5.99], [6.23, 6.45, 6.11], [9.28, 3.92, 4.27], [4.58, 5.1, 0.76], [3.8, 6.14, 5.98], [9.6, 6.44, 3.35], [8.79, 7.21, 0.65], [1.21, 9.12, 7.57], [6.41, 2.17, 7.37], [1.26, 5.9, 0.27], [9.05, 8.87, 3.46], [5.7, 2.14, 3.14], [1.58, 2.77, 5.79], [1.21, 8.03, 1.63], [1.45, 0.27, 4.78], [1.85, 2.57, 0.96], [6.07, 3.98, 8.89], [2.13, 6.11, 7.74], [4.79, 0.54, 6.36], [4.41, 2.67, 0.86], [3.44, 1.1, 2.32], [9.28, 2.52, 0.39], [2.56, 0.44, 0.03], [3.65, 2.39, 7.26], [6.87, 1.99, 0.22], [8.75, 2.57, 6.36], [2.39, 6.55, 4.05], [8.59, 4.77, 9.59], [8.13, 0.97, 1.99], [2.83, 7.84, 9.21], [5.21, 4.54, 2.95], [9.32, 1.49, 4.27], [2.91, 4.05, 8.91], [5.22, 7.7, 0.44], [7.08, 6.98, 8.45], [0.12, 9.64, 0.15], [1.28, 5.19, 5.71], [1.04, 0.66, 2.29], [5.06, 4.2, 6.61], [0.53, 4.16, 7.92], [0.5, 7.65, 5.5], [8.51, 6.01, 5.44], [6.95, 8.1, 2.3], [6.77, 5.75, 1.04], [7.76, 4.61, 7.26], [3.37, 4.12, 4.66], [7.68, 3.71, 2.25], [7.17, 8.24, 4.8], [9.42, 6.51, 7.81], [6.8, 3.72, 4.9], [4.97, 0.72, 8.83], [4.65, 8.08, 7.55], [1.7, 2.7, 3.39], [8.62, 0.99, 8.12], [0.35, 4.35, 1.95], [6.82, 9.19, 7.14], [4.89, 7.04, 4.03], [5.59, 0.37, 1.53], [1.33, 1.97, 8.25], [3.32, 6.8, 1.77], [4.51, 5.94, 8.27], [6.93, 1.19, 5.24], [3.14, 8.53, 5.67], [7.07, 5.93, 3.61], [7.38, 9.17, 0.05], [2.8, 4.42, 2.08], [2.99, 8.74, 3.24], [3.57, 1.64, 4.67]]}}, "density": {"method": "The volume that VASP's r²SCAN gave after the learned potential's quench.", "known_error": "Against 31 measured amorphous metals it was 3% high on average, and its root-mean-square error in a change was 9%.", "g_per_cm3": 8.1}}